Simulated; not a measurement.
{"what": "The passage of one Ni atom through monolayer 1T-SnS₂ with one S vacancy in the upper face.", "series": ["Metals through monolayer 1T-SnS₂ with one S vacancy in the upper face (the metal changes)", "Ni through openings in monolayer 1T-SnS₂ (the opening changes)", "Ni through sheets with one chalcogen vacancy in the upper face (the sheet changes)"], "method": "Plane-wave PAW DFT in our DFT code, with a smooth cutoff about 480 eV, Gaussian smearing of 0.01 eV, a dipole correction and a search for lower electronic states at each minimum and top. Structures, and every value that names no other method, are from r²SCAN+rVV10 on Γ alone, at its own lattice constant. The values of HSE06+rVV10, rev-vdW-DF2, RPBE are single points at those structures, and not their own minima or saddles. HSE06's rVV10 has our DFT code's own fitted damping. RPBE has no dispersion. Each value under energies includes the change that r²SCAN+rVV10 gave on a Γ-centred 3×3 k-mesh. The periodic cell is neutral, with one guest, and the sheet free-standing, with no substrate, metal film or field. Energies are static, with no zero-point or thermal terms, and with collinear spin and no spin–orbit coupling.", "search": "The learned potential PET-MAD-S 1.6 proposed the structures: it dropped the atom on up to ten spots of each face (or of one, where they're alike) and put it at 16 random places in the sheet, all within 2.7 Å of the defect's middle, and relaxed 11 ways through, of which 2 had their minima relaxed in DFT. The minima and tops given here were then relaxed in r²SCAN+rVV10, with every atom free and the cell fixed, the tops by a climbing elastic band. The atom was also dropped into the widest channel, and straight over the potential's best landing, in r²SCAN+rVV10 itself. The path is the lowest over all those hops, which may be joined through copies by symmetry. Hops that looked far lower than the highest weren't climbed. No path was tried on which the atom stays behind in place of one of the sheet's, so a lower route may exist.", "lab_check": "The barriers are unchecked, as we found no measured one for a metal's passage through a known opening. Against related measurements, mostly on supported sheets or bulk crystals, r²SCAN+rVV10 missed two of our marks. Taking a top under the free atom's energy plus 0.3 eV as passable, it gave 4 of 5 reported outcomes (3 of them inferred with DFT's help), but not the only one that was blocked, Au at bilayer silica. For K on graphene it gave a binding 46% (0.46 eV) stronger, and a height just over 7% lower, than those on graphite, against marks of 25% and 7%. It met our marks on 6 bond lengths in graphene's holes (1.2% off on average; 4 are EXAFS fits of N-doped carbon powders) and on adatoms' sites and magnetism (5 of 6 right, but not Co's site).", "known_errors": "The search can miss a lower path or minimum. A second one, with other random starts and twice the effort, moved 5 of 58 random cases' barriers by over 0.1 eV: one down by 0.4 eV (53%), and four up by 8 to 14%. Another learned potential led DFT to a barrier over 0.1 eV lower in 2 of 27 (by 4 to 5%), and to such a deeper minimum in 1 of 28 (by 7% of its binding). Cells about twice as large moved 10 barriers by 0.05 eV on average (1.5% of their mean, but 45% of the smallest), and their binding energies by up to 7%, though the cases that depend most on the k-mesh weren't among them. In 4 cases VASP, on the same structures, differed by up to 0.02 eV in the barrier (at most 8%) and up to 0.13 eV in the binding energy (29% of that one).", "definitions": "A minimum counts if the guest has pulled none of the sheet's atoms from its place and lies within 3.5 Å of the defect's axis, or else only where no other was found. A landing is the lowest such one that an atom dropped from that side relaxed into, which can lie within the sheet, or at which the proposed paths stopped at over 2.0 Å from the middle on that side, if the way from there has the same top. A barrier is the path's top over that landing, so it leaves out the energy to get away again afterwards. The binding energy is the free atom's and the empty sheet's, less that of the deepest minimum that counts, which needn't lie on the path. A height is over the sheet's middle plane, as that lies about the atom. The solid metal is fcc Ni. An atom is out of its place if it has lost over half of its bonds or, except at a landing, if the guest has taken its site. Such exchanges weren't searched for, and can lie much deeper.", "empty_sheet": {"cell": "Sn16S31", "unstrained_lattice_constant_A": 3.655, "faces_are_alike": false, "widest_straight_channel_radius_to_the_nuclei_A": 1.97, "cell_moment_muB": {"r²SCAN+rVV10": 0.0, "HSE06+rVV10": 0.0, "rev-vdW-DF2": 0.0, "RPBE": 0.0}, "highest_filled_and_lowest_empty_level_from_the_upper_vacuum_eV": {"r²SCAN+rVV10": [-6.21, -5.1], "HSE06+rVV10": [-6.47, -4.92]}, "about": "This is the lowest form that was found from starts near the plain cut. One whose atoms have hopped to other sites could be lower.", "largest_move_as_the_opening_relaxed_A": 0.54}, "free_atom_moment_muB": {"r²SCAN+rVV10": 2.0, "HSE06+rVV10": 2.0, "rev-vdW-DF2": 2.0, "RPBE": 2.0}, "energies": {"barrier_from_above_eV": {"r²SCAN+rVV10": 1.25, "HSE06+rVV10": 1.17, "rev-vdW-DF2": 1.34, "RPBE": 1.46}, "barrier_from_below_eV": {"r²SCAN+rVV10": 2.03, "HSE06+rVV10": 1.53, "rev-vdW-DF2": 2.12, "RPBE": 2.15}, "binding_energy_eV": {"r²SCAN+rVV10": 5.25, "HSE06+rVV10": 4.28, "rev-vdW-DF2": 5.23, "RPBE": 4.42}, "top_over_the_free_atom_eV": {"r²SCAN+rVV10": -3.03, "HSE06+rVV10": -2.32, "rev-vdW-DF2": -3.13, "RPBE": -2.27}, "top_over_the_deepest_minimum_eV": {"r²SCAN+rVV10": 2.22, "HSE06+rVV10": 1.96, "rev-vdW-DF2": 2.11, "RPBE": 2.15}, "deepest_minimum_over_the_solid_metal_eV": {"r²SCAN+rVV10": -0.4}, "top_over_the_solid_metal_eV": {"r²SCAN+rVV10": 1.82}, "deepest_minimum_over_an_adatom_on_the_perfect_sheet_eV": {"r²SCAN+rVV10": -0.88, "HSE06+rVV10": -0.95, "rev-vdW-DF2": -0.62, "RPBE": -0.62}, "top_over_an_adatom_on_the_perfect_sheet_eV": {"r²SCAN+rVV10": 1.34, "HSE06+rVV10": 1.01, "rev-vdW-DF2": 1.48, "RPBE": 1.53}}, "rates": {"about": "log₁₀ of the passages a second of an atom at the upper landing, by Arrhenius's law with an assumed, and not calculated, attempt frequency of 10¹³ per second. It leaves out getting away on the far side, and the atom's leaving by easier ways.", "at_100_C": {"r²SCAN+rVV10": -3.9, "HSE06+rVV10": -2.8, "rev-vdW-DF2": -5.1, "RPBE": -6.7, "spread_in_decades": 3.9}, "at_400_C": {"r²SCAN+rVV10": 3.6, "HSE06+rVV10": 4.2, "rev-vdW-DF2": 3.0, "RPBE": 2.1, "spread_in_decades": 2.2}}, "landing_from_above": {"height_A": 1.87, "nearest_neighbours_A": {"S": [2.07, 2.08], "Sn": [2.37]}, "guest_hirshfeld_moment_muB": 0.0, "guest_bader_charge_e": 0.26, "sheet_bonds_opened": ["S–Sn from 2.54 to 3.24 Å", "S–Sn from 2.57 to 3.20 Å"], "largest_move_of_a_sheet_atom_A": 0.4, "cell_moment_muB": {"r²SCAN+rVV10": 0.0, "HSE06+rVV10": 0.0, "rev-vdW-DF2": 0.0, "RPBE": 0.0}, "highest_filled_and_lowest_empty_level_from_the_upper_vacuum_eV": {"r²SCAN+rVV10": [-6.17, -5.15], "HSE06+rVV10": [-6.43, -4.92]}}, "landing_from_below": {"nearest_neighbours_A": {"S": [2.11, 2.12, 2.16], "Sn": [2.5]}, "guest_hirshfeld_moment_muB": 0.0, "guest_bader_charge_e": 0.35, "sheet_bonds_opened": ["S–Sn from 2.64 to 3.66 Å"], "largest_move_of_a_sheet_atom_A": 0.62, "cell_moment_muB": {"r²SCAN+rVV10": 0.0, "HSE06+rVV10": 0.0, "rev-vdW-DF2": 0.0, "RPBE": 0.0}, "highest_filled_and_lowest_empty_level_from_the_upper_vacuum_eV": {"r²SCAN+rVV10": [-5.93, -4.99], "HSE06+rVV10": [-5.57, -4.86]}}, "deepest_minimum": {"height_A": -0.69, "nearest_neighbours_A": {"S": [2.33, 2.33, 2.33], "Sn": [2.41, 2.41, 2.41]}, "guest_hirshfeld_moment_muB": 0.0, "guest_bader_charge_e": 0.12, "largest_move_of_a_sheet_atom_A": 0.54, "cell_moment_muB": {"r²SCAN+rVV10": 0.0, "HSE06+rVV10": 0.0, "rev-vdW-DF2": 0.0, "RPBE": 0.0}, "highest_filled_and_lowest_empty_level_from_the_upper_vacuum_eV": {"r²SCAN+rVV10": [-6.18, -4.95], "HSE06+rVV10": [-6.4, -4.77]}}, "top_of_the_path": {"height_A": 0.51, "nearest_neighbours_A": {"S": [2.36], "Sn": [2.4, 2.4, 2.45]}, "guest_hirshfeld_moment_muB": 0.0, "guest_bader_charge_e": -0.05, "sheet_bonds_opened": ["S–Sn from 2.44 to 3.02 Å"], "sheet_bonds_made": ["S–Sn from 2.90 to 2.48 Å"], "largest_move_of_a_sheet_atom_A": 1.02, "cell_moment_muB": {"r²SCAN+rVV10": 0.0, "HSE06+rVV10": 0.0, "rev-vdW-DF2": 0.0, "RPBE": 0.0}, "highest_filled_and_lowest_empty_level_from_the_upper_vacuum_eV": {"r²SCAN+rVV10": [-5.83, -5.11], "HSE06+rVV10": [-6.46, -4.95]}, "energy_of_bending_the_sheet_alone_eV": 0.35}, "path": {"about": "From above to below, in r²SCAN+rVV10, without the finer mesh. Energies count from the landing from above, and the images' include the smearing's entropy.", "steps": [{"minimum_eV": 0.0, "height_A": 1.87, "nearest_neighbours_A": {"S": [2.07, 2.08], "Sn": [2.37]}}, {"hop": "climbed", "top_eV": 0.77, "images_height_A": [1.87, 1.93, 1.84, 1.67, 1.61, 1.45, 1.18, 0.82], "images_eV": [0.0, 0.09, 0.34, 0.68, 0.77, 0.58, 0.25, 0.18], "images_cell_moment_muB": [0, 0, 0, 0, 0, 0, 0, 0]}, {"minimum_eV": 0.18, "height_A": 0.82, "nearest_neighbours_A": {"S": [2.25, 2.25, 2.44], "Sn": [2.41, 2.41, 2.43]}}, {"hop": "climbed", "top_eV": 1.22, "images_height_A": [0.82, 0.74, 0.79, 1.36, 0.51, -0.42, -0.69], "images_eV": [0.18, 0.22, 0.39, 0.53, 1.22, -0.49, -0.99], "images_cell_moment_muB": [0, 0, 0, 0, 0, 0, 0]}, {"minimum_eV": -0.99, "height_A": -0.69, "nearest_neighbours_A": {"S": [2.33, 2.33, 2.33], "Sn": [2.41, 2.41, 2.41]}}, {"hop": "climbed", "top_eV": 0.09, "images_height_A": [-0.69, -0.71, -0.79, -1.28, -1.96, -1.82], "images_eV": [-0.99, -0.91, -0.41, 0.09, -0.42, -0.8], "images_cell_moment_muB": [0, 0, 0, 0, 0, 0]}, {"minimum_eV": -0.8, "nearest_neighbours_A": {"S": [2.11, 2.12, 2.16], "Sn": [2.5]}}], "crosses_this_far_from_the_axis_A": 0.1, "higher_paths_tops_eV": [1.29]}, "structures": {"about": "Cartesian positions in Å, from r²SCAN+rVV10, of the guest and of 24 of the sheet's atoms about its way.", "cell": [[14.62, 0.0, 0.0], [-7.31, 12.662, 0.0], [0.0, 0.0, 17.0]], "empty": ["Sn -1.66 0.96 0.51", "S -1.89 -1.12 -1.50", "Sn -3.61 4.19 0.14", "S -1.78 3.39 1.67", "S -3.45 1.99 -1.14", "Sn 1.84 -5.31 -0.04", "Sn -0.08 -2.30 -0.35", "S 1.70 -3.05 1.30", "S 0.00 -4.39 -1.63", "Sn 1.95 1.22 -0.35", "S 3.49 0.05 1.30", "S 1.73 -1.00 -1.58", "Sn -0.02 4.22 0.03", "S 1.86 3.09 1.40", "S 0.03 2.20 -1.50", "Sn 3.62 -2.09 -0.10", "S 3.81 2.20 -1.63", "Sn -5.43 1.03 0.14", "S -3.83 -0.15 1.67", "S -5.50 -1.03 -1.41", "Sn -1.86 -5.31 -0.01", "Sn -3.67 -2.10 0.03", "S -1.75 -3.16 1.40", "S -3.67 -4.22 -1.45"], "landing_from_above": ["Ni -0.02 -2.64 1.60", "Sn -1.68 0.94 0.44", "S -2.05 -1.13 -1.67", "Sn -3.61 4.18 0.14", "S -1.76 3.31 1.64", "S -3.48 2.01 -1.18", "Sn 1.85 -5.28 0.04", "Sn -0.10 -2.11 -0.70", "S 1.98 -3.17 1.54", "S 0.01 -4.39 -1.60", "Sn 1.97 1.23 -0.40", "S 3.46 0.06 1.28", "S 1.84 -1.00 -1.69", "Sn -0.01 4.21 0.01", "S 1.86 3.08 1.37", "S 0.05 2.17 -1.55", "Sn 3.67 -2.11 -0.06", "S 3.83 2.22 -1.64", "Sn -5.45 1.05 0.12", "S -3.83 -0.13 1.64", "S -5.53 -1.02 -1.43", "Sn -1.85 -5.27 0.06", "Sn -3.72 -2.09 0.02", "S -2.02 -3.22 1.61", "S -3.68 -4.23 -1.42"], "landing_from_below": ["Ni -1.81 1.05 -1.40", "Sn -1.41 0.82 1.06", "S -1.89 -1.07 -1.49", "Sn -3.64 4.16 0.00", "S -1.83 3.28 1.63", "S -3.68 2.13 -1.49", "Sn 1.83 -5.31 -0.05", "Sn -0.05 -2.26 -0.25", "S 1.74 -3.10 1.35", "S -0.02 -4.34 -1.58", "Sn 1.93 1.17 -0.24", "S 3.55 0.04 1.35", "S 1.76 -1.01 -1.56", "Sn -0.02 4.22 0.05", "S 1.86 3.13 1.44", "S -0.02 2.17 -1.49", "Sn 3.63 -2.09 -0.07", "S 3.75 2.18 -1.58", "Sn -5.42 1.07 0.00", "S -3.76 -0.05 1.63", "S -5.47 -1.06 -1.45", "Sn -1.85 -5.30 -0.01", "Sn -3.67 -2.10 0.05", "S -1.78 -3.17 1.44", "S -3.67 -4.23 -1.45"], "deepest_minimum": ["Ni 0.00 0.00 -0.67", "Sn -1.95 1.13 0.18", "S -1.84 -1.07 -1.63", "Sn -3.66 4.24 0.02", "S -1.82 3.23 1.53", "S -3.63 2.09 -1.39", "Sn 1.84 -5.30 0.02", "Sn 0.00 -2.26 0.17", "S 1.88 -3.19 1.53", "S 0.00 -4.20 -1.40", "Sn 1.95 1.13 0.18", "S 3.70 -0.03 1.53", "S 1.84 -1.06 -1.63", "Sn 0.00 4.16 -0.09", "S 1.82 3.22 1.53", "S 0.00 2.13 -1.63", "Sn 3.60 -2.08 -0.09", "S 3.63 2.10 -1.39", "Sn -5.51 1.05 0.02", "S -3.70 -0.03 1.53", "S -5.48 -1.02 -1.49", "Sn -1.84 -5.30 0.02", "Sn -3.60 -2.08 -0.09", "S -1.88 -3.19 1.53", "S -3.62 -4.24 -1.49"], "top_of_the_path": ["Ni -0.41 -0.24 0.43", "Sn -1.99 1.40 -0.35", "S -1.69 -0.98 -1.40", "Sn -3.70 4.29 -0.02", "S -1.88 3.19 1.41", "S -3.86 2.22 -1.63", "Sn 1.87 -5.35 -0.02", "Sn 0.21 -2.42 -0.35", "S 1.82 -3.22 1.41", "S -0.01 -4.45 -1.63", "Sn 1.71 0.99 0.44", "S 3.73 -0.14 1.62", "S 1.99 -1.22 -1.60", "Sn 0.01 4.26 -0.03", "S 1.75 3.30 1.62", "S -0.06 2.33 -1.60", "Sn 3.70 -2.13 -0.03", "S 3.43 1.98 -1.19", "Sn -5.53 1.05 0.01", "S -3.56 0.10 1.36", "S -5.45 -1.04 -1.46", "Sn -1.86 -5.32 0.01", "Sn -3.57 -2.06 -0.01", "S -1.69 -3.14 1.36", "S -3.62 -4.20 -1.46"]}, "run_times": ["relaxation with r²SCAN+rVV10 in our DFT code (3 atoms): 7 s on 8 vCPUs (AMD EPYC).", "starting structures, relaxed by the learned potential PET-MAD-S 1.6 (47 atoms): 28 s on 4 vCPUs (AMD EPYC).", "r²SCAN+rVV10 relaxations in our DFT code, with searches for lower electronic states, 27 runs (47 to 48 atoms): 24 to 474 s each on 16 vCPUs (AMD EPYC, Intel Xeon).", "a search for resting places and paths, by the learned potential PET-MAD-S 1.6 (48 atoms): 981 s on 8 vCPUs (AMD EPYC).", "r²SCAN+rVV10 climbing elastic band in our DFT code, with a search for lower electronic states at its top, 4 runs (48 atoms): 228 to 332 s each on 16 vCPUs (AMD EPYC).", "single points in our DFT code, with searches for lower electronic states, by r²SCAN+rVV10, rev-vdW-DF2, RPBE, 6 runs (1 to 48 atoms): 107 to 460 s each on 16 vCPUs (AMD EPYC).", "HSE06+rVV10 single point in our DFT code, started from r²SCAN+rVV10's, with searches for lower electronic states, 6 runs (1 to 48 atoms): 25 to 46 s each on one H200.", "single points in our DFT code, with searches for lower electronic states, by r²SCAN+rVV10 (47 atoms): 19 s on 16 vCPUs (AMD EPYC).", "r²SCAN+rVV10 relaxation of the solid metal in our DFT code (1 atoms): 8 s on 8 vCPUs (AMD EPYC)."]}